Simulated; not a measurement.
{"film": "amorphous In–Ga–Zn oxide (In:Ga:Zn = 2:1:3)", "defect": "one added H", "method": "Plane-wave PAW DFT in VASP 6.6.1, with the potentials In_d, Ga_d_GW, Zn, O and H, at 450 eV, in a periodic amorphous cell of about 72 metal atoms, made self-consistent at the one k-point (¼, ¼, ¼). Each run begins with a rough one in PBEsol, which in a charged cell gives a BRMIX warning, as it starts from neutral atoms. Every run is a single point at a structure that r²SCAN relaxed in our DFT code, in a cell that a learned potential had quenched. A defect's structure is a minimum from a search about one site. It needn't be the lowest there, nor its charge the stable one. The cell has one defect for about 100 O, and a uniform background cancels any charge. Its O are matched to the perfect film's by the least movement, which also names any vacant site, and a distance from the defect is from the nearest of that site and its H. r²SCAN and LAK are meta-GGAs, and HSE06 is a screened hybrid. A quadrupole coupling, as NMR sees it, is C_Q = eQV_zz/h, where V_zz is the largest principal value in size of the electric field gradient at the nucleus, with the atoms at rest and no spin. η is that tensor's asymmetry, from 0 to 1, and near 1 the sign of C_Q means little. Q is 2.85783 for ²H, −25.58 for ¹⁷O, 772 for ¹¹⁵In, 107 for ⁷¹Ga and 122 for ⁶⁷Zn, in mb (Pyykkö, Mol. Phys. 116, 1328, 2018), the last good to 8%. The cores are frozen, so their polarisation is left out. The atoms described are any H, any hydroxyl's O, the nearest metal to any H on metal and, where electrons are trapped, the nearby metal or pair of metals whose spheres gain most s electrons in r²SCAN. Beside an H, those must also match the metals that hold the electrons in our DFT code. If that leaves no O or no metal, the most changed one is added, which is that within 4 Å whose 1s level the defect moves most, up or down. In, Ga and Zn count as bonded to O within 2.65, 2.35 and 2.5 Å, and to H within 2.45, 2.2 and 2.25, and H to O within 1.3.", "film's_making": "The film is modelled by 7 cubic, periodic and stoichiometric cells of 162 atoms, with no surface and no hydrogen of their own. A learned potential cooled each from a melt, at 10 K/ps from 1,900 to 700 K, at no pressure. 3 more of this film's cells were dropped for beginning to crystallise. r²SCAN relaxed the cells to zero pressure, though a cube keeps a shear stress of about 1 GPa, and aged them: it put a vacancy (neutral, and +2) or a proton at each O, or a hydride beside each metal atom, relaxed, undid that and relaxed again, and kept any form that was over 0.04 eV lower with no O–O or metal–metal bond. A wider search can still find lower ones. A sputtered or ALD film isn't made so, and its structure may differ.", "known_errors": "Against PySCF's r²SCAN with all electrons in 11 small molecules, the gradients at In, Ga and Zn were on average 10 to 12% too small with the usual potentials, and 2 to 4% with semicore ones, which free the next s and p shells. With either they were about 4% too small at O, and 3% too large at H. In four cells of amorphous InGaZnO₄, semicore potentials raised In's by 10%, Ga's by 9% and Zn's by 4%. No value here is corrected for that. In five defects' cells with the usual potentials, a cutoff of 600 eV or four k-points moved an element's in r²SCAN by under 1% on average. No larger cell was tried, and no second code has repeated a film.", "lab_check": "Against seven measured couplings of Zn, Ga and O in crystalline oxides and hydroxides, r²SCAN's median miss was 20%, which misses our bar of 15%, LAK's 20% and HSE06's 18%. r²SCAN's were 20 to 26% too small at three Ga, 43% at the one Zn, and up to 17% too large at three O. With semicore potentials, which we tried afterwards, its median miss was 18%. We found none at In or H, or in a film.", "series": "Quadrupole couplings: added H atoms in amorphous In–Ga–Zn oxide (In:Ga:Zn = 2:1:3)", "cell": {"name": "cell 1, site 143", "atoms_with_no_defect": "In24 Ga12 Zn36 O90", "side_Å": 12.56, "film's_density_g/cm³": 6.06}, "charge": "+1", "hydrogen_is": "a hydroxyl", "atoms_within_4_Å_of_the_defect_or_described_below,_by_their_numbers_in_this_cell,_xyz_in_Å": "H 162: 0.00 0.00 0.00; O 99: -0.69 0.50 -0.57; O 85: 0.76 -0.64 1.09; Zn 50: -1.70 1.02 1.07; Zn 43: 1.49 -1.77 -0.33; Zn 37: -0.27 2.53 -0.82; Zn 46: -1.44 -0.04 -2.33; Ga 33: 1.31 0.72 2.33; Zn 38: -0.15 -2.11 2.02; Zn 59: 1.23 0.45 -2.62; O 160: -0.68 1.08 2.65; O 81: 1.44 -1.37 -2.19; O 83: 1.49 2.19 -1.55; O 132: 0.14 -3.26 -0.77; O 143: -1.78 2.86 0.40; O 126: -3.30 0.00 1.37; O 79: -0.34 1.31 -3.43; O 119: -1.59 -1.94 -2.71; O 72: -2.95 1.13 -1.94; In 1: -2.04 -3.01 -0.86; O 118: -1.75 -3.12 1.29; O 98: 3.21 0.65 2.07; O 103: 1.42 2.59 2.52; O 73: 3.33 -2.03 0.23", "nuclei": [{"nucleus": "²H of atom 162", "is": "a hydroxyl's H", "neighbours_(and_how_many_O_each_metal_has)": "nearest O at 1.022 and 1.47 Å; its O has Zn at 1.98 Å (4 O), Zn at 2.00 Å (4 O), Zn at 2.09 Å (4 O)", "C_Q_MHz": {"r²SCAN": 0.147, "LAK": 0.142, "HSE06": 0.146}, "η": {"r²SCAN": 0.08, "LAK": 0.09, "HSE06": 0.08}}, {"nucleus": "¹⁷O of atom 99", "is": "a hydroxyl's O", "neighbours_(and_how_many_O_each_metal_has)": "Zn at 1.98 Å (4 O), Zn at 2.00 Å (4 O), Zn at 2.09 Å (4 O); H at 1.022 Å", "from_the_defect_Å": 1.02, "in_the_perfect_film": "Zn at 1.90 Å (4 O), Zn at 1.92 Å (5 O), In at 2.17 Å (6 O), Zn at 2.50 Å (5 O)", "moved_from_there_Å": 1.37, "in_the_perfect_film_in_r²SCAN": {"C_Q_MHz": 3.0, "η": 0.48}, "C_Q_MHz": {"r²SCAN": -2.87, "LAK": -3.1, "HSE06": -2.97}, "η": {"r²SCAN": 0.86, "LAK": 0.72, "HSE06": 0.87}}, {"nucleus": "¹¹⁵In of atom 1", "is": "the most changed metal within 4 Å", "neighbours": "O at 2.05, 2.10, 2.17, 2.18 and 2.20 Å; nearest metal Zn at 3.00 Å", "from_the_defect_Å": 3.73, "in_the_perfect_film": "O at 2.12, 2.13, 2.17, 2.21, 2.23 and 2.30 Å; nearest metal Zn at 2.98 Å", "moved_from_there_Å": 0.23, "in_the_perfect_film_in_r²SCAN": {"C_Q_MHz": 116, "η": 0.79}, "C_Q_MHz": {"r²SCAN": 33, "LAK": 33, "HSE06": 37}, "η": {"r²SCAN": 0.83, "LAK": 0.79, "HSE06": 0.74}}], "other_atoms_within_4_Å": {"columns": "the atom (and its neighbours), its distance from the defect in Å, C_Q in MHz in the perfect film in r²SCAN, the same here in r²SCAN, LAK and HSE06, and η here in r²SCAN", "rows": ["O 85 (GaZn2, was GaZn3) 1.47 -4.49 4.35 4.19 4.44 0.84", "Zn 50 (4 O, was 5 O) 2.25 -27.5 17.8 18.2 18.1 0.21", "Zn 43 (4 O, was 5 O) 2.34 -22.0 23.0 23.3 23.1 0.65", "Zn 37 (4 O, was 3 O) 2.67 45.3 35.7 36.4 36.1 0.72", "Zn 46 (4 O) 2.74 21.3 -16.7 -17.1 -17.4 0.23", "Ga 33 (5 O, was 4 O) 2.77 -19.6 12.8 12.8 13.3 0.56", "Zn 38 (4 O) 2.92 -15.7 -17.6 -17.9 -18.3 0.60", "Zn 59 (4 O) 2.93 -23.5 -22.9 -23.3 -24.2 0.26", "O 160 (InGaZn2, was In2Zn2) 2.94 2.60 -1.97 1.84 -2.09 0.97", "O 81 (InZn3) 2.96 -3.31 2.58 2.49 2.63 0.83", "O 83 (In2Zn2) 3.07 3.44 3.20 3.04 3.27 0.19", "O 132 (InZn3) 3.35 -2.70 -2.85 -2.76 -2.97 0.19", "O 143 (In2Zn2, was InZn2) 3.39 -3.14 -1.99 -2.00 -1.99 0.44", "O 126 (In3Zn) 3.58 3.04 1.45 1.31 1.62 0.87", "O 79 (InZn3) 3.69 5.04 4.75 4.53 4.90 0.42", "O 119 (In2Zn2) 3.70 -1.89 1.84 1.77 1.91 0.63", "O 72 (In3Zn) 3.71 3.10 3.59 3.48 3.65 0.13", "O 118 (In2Zn2) 3.81 2.18 -1.37 -1.31 -1.46 0.76", "O 98 (In2Ga) 3.87 4.20 5.49 5.22 5.70 0.17", "O 103 (InGaZn) 3.88 4.73 4.12 3.73 4.41 0.93", "O 73 (InZn3) 3.90 -2.01 -2.18 -2.10 -2.30 0.14"]}, "run_times": ["r²SCAN ground state, with core levels and field gradients, in VASP, 2 runs (162 to 163 atoms): 460 to 709 s each on 16 vCPUs (AMD EPYC).", "LAK ground state, with core levels and field gradients, in VASP (163 atoms): 975 s on 16 vCPUs (Intel Xeon).", "HSE06 ground state, with core levels and field gradients, in VASP (163 atoms): 2,738 s on 16 vCPUs (AMD EPYC)."]}